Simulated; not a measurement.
{"formula": "Rb2Pb3Br8", "space_group": "C2/m", "property": "effective masses", "method": {"name": "r²SCAN+rVV10 without spin–orbit coupling or phonons, as the bare bands' conductivity masses, averaged over each edge's carriers at 300 K", "program": "The DFT code and BoltzTraP2 26.3.1"}, "notes": ["A carrier's mass is the harmonic mean over directions.", "The distance to the next band is the least at one k-point, among the states within 0.1 eV of the edge.", "Spin–orbit coupling on its heavy atoms can change the masses markedly.", "Coordinates of k are in the reciprocal axes of the conventional cell.", "The remaining notes are on the crystal's structure and ground state.", "Without spin–orbit coupling, the gap in r²SCAN+rVV10 of a halide of Tl or Pb is typically about 10% too narrow.", "With spin–orbit coupling a gap in r²SCAN+rVV10 is usually too narrow, so it needn't be nearer the real one than the gap without."], "caution": "Some of these results are doubtful; see the notes after them.", "structure": {"cell": {"a": 16.451, "b": 8.817, "c": 7.657, "beta": 108.3}, "sites": [["Rb", "4i", 0.2642, 0, 0.8314], ["Pb", "2a", 0, 0, 0], ["Pb", "4h", 0, 0.259, 0.5], ["Br", "4i", 0.1108, 0, 0.403], ["Br", "4i", 0.3827, 0, 0.542], ["Br", "8j", 0.1095, 0.236, 0.898]], "relaxed_in": "r²SCAN+rVV10", "starting_structure": "a calculated one from the Open Quantum Materials Database"}, "values": {"electron_mass_mₑ": 0.57, "electron_masses_by_direction_mₑ": {"along b": 0.35, "along c": 0.59, "normal to the bc plane": 1.5}, "electron_density_of_states_mass_mₑ": 0.64, "effective_density_of_conduction_states_at_300_K_per_cm3": 1.3e+19, "conduction_bottom_at": "zone-boundary point k = (1, 0, 0)", "distance_to_the_next_conduction_band_eV": 0.72, "hole_mass_mₑ": 3.6, "hole_masses_by_direction_mₑ": {"along b": 2.9, "at 7° from a": 3.7, "at 7° from the normal to the ab plane": 4.7}, "hole_density_of_states_mass_mₑ": 5.0, "effective_density_of_valence_states_at_300_K_per_cm3": 2.8e+20, "valence_top_at": "near k = (0, 0.49, 0)", "distance_to_the_next_valence_band_eV": 0.01}, "ground_state": {"method": "r²SCAN+rVV10", "program": "dft", "energy_above_hull_meV_per_atom": 57, "magnetic_order": "none"}, "notes_on_the_results": {"on_the_method": {"known_error": "We have no test on bands as narrow as its holes', whose masses depend strongly on the functional, and whose real carriers often hop as small polarons."}}, "run_times": {"this_property": ["r²SCAN+rVV10 single point with band energies, 5 runs (13 atoms, 24 k-points): from 9 s (bands at 37 k-points) to 60 s (bands at 320 k-points) on 16 vCPUs, summing to 2.6 min.", "r²SCAN+rVV10 single point with band energies (13 atoms, 24 k-points, bands at 1 k-point): 10 s on 4 vCPUs (Intel Xeon).", "BoltzTraP2, band interpolation and Boltzmann transport (13 atoms, 4 bands, 526 irreducible k-points): 5 s on 4 vCPUs (AMD EPYC).", "Together these used 42 vCPU-minutes."]}}